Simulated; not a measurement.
{"formula": "Ag3Sn2Ge3P6", "space_group": "I-43m", "property": "point defect", "of": {"defect": "S on P's site"}, "method": {"name": "HSE06 supercell at one k-point, with the atoms held where r²SCAN left them after a search in PBEsol, and corrected for its size", "program": "VASP 6.6.1, with our DFT code for the band gap and the permittivities, our DFT code for the step to the valence-band top, and pydefect 0.10.1 for the correction", "known_error": "Twenty donors' levels were 0.13 eV from measured ones on average, but the eight deeper than 0.1 eV were 0.3 off and the worst 1.2. Any check of this hybrid's levels against measurement, here or in the notes, used r²SCAN's step from the supercell's highest filled level to the valence-band top. None was repeated with the hybrid's own step, which is used here. That step is calculated in our DFT code, and is taken to be the same in VASP."}, "notes": ["Charges from +1 to −1 were calculated, in a supercell of 56 atoms whose images lie 10.5 Å apart. There, at one mean-value k-point, away from Γ, VASP relaxed eleven defect structures with PBEsol, and then, with r²SCAN, the best at each charge that the defect held. A relaxation stops, often at its first step in the second functional, once it is predicted to gain under 4 meV more in the first or 8 meV in the second, and that gain is counted. One that runs out of steps may have up to 50 meV left. The size correction (after Kumagai and Oba) uses a static permittivity of 19.5, from our DFT code's perturbation theory with r²SCAN. That functional gives this crystal a direct gap of only 0.35 eV, so the permittivity is a rough one, from a coarse k-mesh that avoids the points of high symmetry.", "Only the nearest neighbours are listed, so longer bonds may be left out."], "caution": "Some of these results are doubtful; see the notes after them.", "structure": {"cell": {"a": 10.541}, "sites": [["Ag", "12e", 0.1941, 0, 0], ["Sn", "8c", 0.2064, 0.2064, 0.2064], ["Ge", "12d", 0.25, 0.5, 0], ["P", "24g", 0.1253, 0.1253, 0.6341]], "relaxed_in": "r²SCAN", "starting_structure": "a measured one from the Crystallography Open Database"}, "values": {"host_band_gap_eV": 0.5, "stable_charges": [1, -1], "further_charges_may_be_stable": true, "transition_levels": [{"charges": "+1/-1", "above_valence_band_eV": 0.45, "below_conduction_band_eV": 0.06}]}, "ground_state": {"method": "r²SCAN", "program": "our DFT code", "energy_above_hull_meV_per_atom": 0, "magnetic_order": "none"}, "notes_on_the_results": {"notes": ["VASP then ran HSE06 on two of the defect's structures and on the perfect cell, with the atoms held. Those are the states that were stable in r²SCAN or might become so, and the hybrid hasn't tested any other charge. The valence-band top is the perfect cell's highest level, moved by HSE06's own step from its k-point to the true top, and the gap of 0.5 eV is HSE06's by our DFT code. These values leave out spin–orbit coupling, which hardly changes the ground state's gap. The step from the perfect cell's highest filled level to the valence-band top is 0.07 eV, by two HSE06 runs in our DFT code on r²SCAN's structures: the perfect supercell at its one k-point, and the crystal's own cell on a k-mesh. Having only one k-point shifts that level, usually downwards through the exact exchange, and counting the step from it cancels that error.", "As the Fermi level rises through the gap, the defect's charge goes from +1 to −1. (+1/−1) lies 0.45 eV above the valence-band top and 0.06 eV below the conduction-band bottom. It takes more than one electron at once, but there the charge 0 lies 0.05 eV higher by a hydrogen-like estimate, so near that a negative U isn't shown.", "Counting from the valence-band top, the study from r²SCAN's energies, in the same gap, has (+1/−1) at 0.45 eV.", "At a charge of +1, it has 2 Ge at 2.36 Å, 1 Sn at 2.71 Å and 1 Ag at 2.84 Å, where P had 2 Ge at 2.34 Å, 1 Ag at 2.60 Å and 1 Sn at 2.62 Å. At a charge of −1, it has 1 Ge at 2.23 Å, 1 Ag at 2.61 Å and 1 Sn at 2.64 Å, where P had 2 Ge at 2.34 Å, 1 Ag at 2.60 Å and 1 Sn at 2.62 Å (of which 1 Ge is now 3.00 Å away), and lies 0.8 Å off the site.", "The level (+1/−1) lies so near the conduction-band bottom that the charge −1 may not be stable.", "The remaining notes are on the crystal's structure and ground state.", "The ground state's band edges weren't searched for again with spin–orbit coupling, so its gap with that may be too wide.", "In r²SCAN, a gap as narrow as this crystal's is often half the real one, or less."]}, "run_times": {"this_property": ["Our DFT code, r²SCAN single point (28 atoms, 3×3×3 k-mesh): 25 s on 4 vCPUs (AMD EPYC).", "Our DFT code, HSE06 single point with band energies (28 atoms, 3×3×3 k-mesh, bands at 4 k-points): 2.5 min on 32 vCPUs (AMD EPYC).", "Our DFT code, r²SCAN single point with band energies (28 atoms, 32 k-points, bands at 4 k-points): 43 s on 4 vCPUs (AMD EPYC).", "Our DFT code, r²SCAN DFPT permittivity and Born charges with their ground state (28 atoms, 3×3×3 k-mesh): 13 min on 16 vCPUs (AMD EPYC).", "Our DFT code, r²SCAN DFPT Γ-point phonons with their ground state (28 atoms, 3×3×3 k-mesh): 43 min on 16 vCPUs (AMD EPYC).", "pydefect, finite-size charge corrections, 12 runs: 2 to 4 s each on 4 vCPUs, summing to 27 s.", "Our DFT code, HSE06 single point of the perfect supercell for the step to the valence-band top (56 atoms, 1 k-point): 12 s on 16 vCPUs (Intel Xeon).", "Our DFT code, HSE06 single point with band edges for the step to the valence-band top (28 atoms, 64 k-points): 52 s on 16 vCPUs (Intel Xeon).", "Its runs, timed or not, include those on the perfect crystal, and the semilocal search for the defect's structures."]}}